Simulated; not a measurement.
{"step": "SiH3CH3* → SiH2CH3* + H*", "covered_by": "CH3*, 12 in the cell, or 7.9 a nm²", "face": "TaSi₂(10-12)", "about": "Part of a network of reactions for the thermal atomic layer deposition of TaSi2 on itself. The slab was cut from the crystal at rev-vdW-DF2's lattice (a = 4.800, c = 6.586 Å), and is 7.6 Å thick, with its lowest 52% of atoms held and Si outermost. In rev-vdW-DF2 it had the lowest surface energy of 24 endings of 6 low-index faces that aren't polar, each in its smallest cell, at chemical potentials midway between those of the film's equilibria with its two neighbouring solids. In rev-vdW-DF2's tests of this slab with Cl, CO and an adatom, a finer k-mesh than the energies' moved an energy of adsorption by up to 0.009 eV (0.6%), a wider cell (where the site was the same) by 0.01 eV (0.7%), and more held layers by 0.06 eV (3.8%), where the percentages are of those energies' mean size.", "method": "Plane-wave PAW DFT in our DFT code. rev-vdW-DF2 made the structures and vibrations, from starts that learned potentials proposed, and r²SCAN+rVV10, optB88-vdW and RPBE are single points on those structures. optB88-vdW is close kin to rev-vdW-DF2, so their agreement shows little. RPBE has no dispersion, so it binds large fragments too weakly, to the slab and to each other. A star marks what is adsorbed. Energies are electronic, with no zero-point energy unless they say so. PET-MAD ran with D3 dispersion. The slab is Ta27Si60, with its lowest 45 atoms held, in a cell of 1.53 nm² by 25 Å, with a dipole correction. Its k-mesh is 2×2 shifted for structures and 3×3 shifted for energies, which are extrapolated from a Gaussian smearing of 0.2 eV. Each energy had a search for lower electronic states. rev-vdW-DF2's also tested for a magnet, and the other methods have spin only where it found one. In a bond or a structure the slab's atoms are marked (s) and the layer's (l), and z is from the slab's highest atom under the layer alone. Atoms count as bonded within 1.22 times the sum of their covalent radii plus 0.1 Å, and hollows of different stacking aren't told apart. Wavenumbers are with the slab held still, so by the reduced mass the stretch of a bond to one of its atoms is too low, by up to about half where that atom is much the lighter. The layer is held still too, so the stretch of a heavy atom's bond to one of its light atoms can be several times too low. The layer's copies are spectators, and whatever the equation names is added to them. Every structure has that same count, which stay whole on the slab but are arranged anew, and its energy is taken against the layer alone, as its own search arranged it, which needn't be the lowest way. What is added can squeeze the spectators into the rest of a small cell, which can cost more than on a wide face at this coverage. Only a metal atom that is added, bare or in a complex, may bond to spectators, and not if one of its ligands is their like. Any other bond to one counts as another species, and so as another step. Whether such a layer would form, or last at a process's temperature, isn't tested here. Each reactant and product is at its lowest found, in a cell of its own with the whole layer. But SiH3CH3* was sought by landing the free molecule, so a lower form may lie behind a barrier. A path may pass through such a form, and the values still count from the given one.", "the_layer_alone_in_rev-vdW-DF2": {"copies_by_their_bonds": {"C to 1 Si": 7, "C to 1 Si and 1 Ta; H to 1 Ta": 3, "C to 1 Ta": 2}, "it_rebuilds_the_face": "It moves atoms of the slab by up to about 1.1 Å."}, "search": "The learned potential PET-MAD began 18 scans and 40 guesses with the bonds half made, tried tops in 64 further arrangements of the spectators, and refined the lowest. DFT tried 2 of its lowest paths, and a lower one may exist. Moves between sites, of the spectators too, are taken to be faster than the step.", "known_errors": ["Against 15 barriers of small molecules on Ru, Rh, Ir and NiAl, derived from measurements (three are those of functionals that match molecular beams, one of them RPBE), the mean absolute error was 0.41 eV (46% of the mean size) in rev-vdW-DF2, 0.50 (55%) in r²SCAN+rVV10, 0.35 (39%) in optB88-vdW and 0.16 (18%) in RPBE. On average rev-vdW-DF2 put the 7 from the gas 0.56 eV (77%) too low, the 5 splittings on the surface 0.29 eV (31%) too low and the 3 recombinations 0.28 eV (22%) too high. In rev-vdW-DF2, 29 differences between them of over 0.2 eV (0.87 on average) were 58% off, and 86% had the right sign. So rev-vdW-DF2 missed our pass mark (0.2 eV and 25%, with differences under 50% off and 85% right in sign). RPBE met it. Trends between faces are barely tested. No measured case had a halogen, a precursor or a large ligand, or was on Mo or a silicide.", "That check is of clean faces. Among spectators only two values were checked, water's binding among O on Ru and CO's barrier to burning among O on Rh (with 0.44 of a layer, against the measured 0.5), and the mean absolute error was 0.18 eV (20% of the mean size) in rev-vdW-DF2, 0.33 (37%) in r²SCAN+rVV10, 0.18 (21%) in optB88-vdW and 0.27 (30%) in RPBE. These are too few for a pass.", "A lower arrangement may exist. A fragment that is no step's reactant has seldom had such a start.", "It found one for 1 of the 2 that had none.", "In 14 random cases with no spin in the narrower cells, VASP's r²SCAN+rVV10 gave the saddles' heights over their two ends within 0.008 eV of this program's on average (1.0% of their mean size), and 0.04 eV at worst."], "outcome": "On the lowest proposed path DFT couldn't converge this step's saddle, so the barrier is only an estimate, which may be too high or too low. The top is no stationary point: DFT relaxed it with its reacting coordinates held where PET-MAD's path was highest, and with springs on any other bond within the adsorbate that was about to part. ", "top_above_the_free_molecule_eV": {"clean": {"rev-vdW-DF2": -0.77, "r²SCAN+rVV10": -0.84, "optB88-vdW": -0.59, "RPBE": 0.01}}, "top_above_the_products_eV": {"clean": {"rev-vdW-DF2": 0.67, "r²SCAN+rVV10": 0.78, "optB88-vdW": 0.6, "RPBE": 0.59}}, "reaction_energy_eV": {"covered": {"r²SCAN+rVV10": -0.58, "optB88-vdW": -0.46, "RPBE": -0.27, "signs": "agree"}}, "entrance": "PET-MAD pressed the molecule through the layer onto the slab and lifted it off in several ways, and DFT relaxed only the highest point of the lowest one or two, with the height of its centre held and springs that keep its bonds from stretching far, which can raise it. A point whose layer then moved by over 0.8 Å is passed over, so the easiest way in may be lower. It lay 4.3 Å from the slab, and at -0.11 eV against the free molecule in rev-vdW-DF2. So no clear barrier over the gas was seen, but the potential may hide one further in. The layer moved by up to 0.4 Å in that relaxation, so a point further in may lie higher.", "in_rev-vdW-DF2": {"apart": {"SiH3CH3*": "Si to 1 Ta; H to 1 Ta", "SiH2CH3*": "Si to 1 Si and 1 Ta; H to 1 Ta", "H*": "H to 1 Si and 1 Ta"}, "at_the_top": {"bonds_to_the_slab_Å": {"Si5–Ta(s)": [2.83], "H7–Ta(s)": [1.86]}, "own_bonds_Å": {"C1–H2": 1.1, "C1–H3": 1.1, "C1–H4": 1.1, "C1–Si5": 1.9, "Si5–H6": 1.5, "Si5–H7": 1.62, "Si5–H8": 1.5}, "bader_charge_e": -0.3, "bader_charges_e": {"C1": -0.68, "H2": 0.0, "H3": 0.01, "H4": 0.0, "Si5": 2.34, "H6": -0.67, "H7": -0.65, "H8": -0.66}, "work_function_eV": {"the_layer_alone": 3.86, "with_it": 3.69}, "wavenumbers_cm-1": "85 95 134 175 188 217 404 520 620 650 694 831 859 961 1230 1238 1409 1413 1673 2067 2086 2943 3012 3031", "to_the_nearest_spectators_Å": ["H7–H(l) 2.28", "H8–H(l) 2.55", "Si5–H(l) 2.68"], "structure_Å": "C1 0.00 0.00 3.08; H2 -0.94 -0.40 3.48; H3 0.74 0.00 3.90; H4 -0.18 1.04 2.79; Si5 0.69 -1.09 1.68; H6 0.60 -2.49 2.21; H7 -0.64 -1.08 0.75; H8 2.16 -0.79 1.68; Ta(s) -0.12 -0.94 -1.03; H(l) -2.14 0.50 1.43; H(l) 4.49 0.13 2.18; H(l) 2.83 -2.38 0.74"}}, "notes": ["In RPBE the reactant lies above the free molecule at this structure, so barriers and rates from that state mean little there."], "doubts": ["Some of these results are doubtful; see the notes after them."], "notes_on_the_results": {"doubts": ["SiH3CH3*, with the layer, moves an atom of the slab by about 1.76 Å, so it doesn't simply lie on the face as that was cut.", "In rev-vdW-DF2 1 of 5 starts of SiH3CH3* didn't stay as they were. The lowest of those became SiH2CH3* + H*, 0.12 eV above the given state, which may be short-lived.", "SiH2CH3*, with the layer, moves an atom of the slab by about 1.77 Å, so it doesn't simply lie on the face as that was cut.", "In rev-vdW-DF2 1 of 5 starts of SiH2CH3* didn't stay as they were. The lowest of those moved an atom of the surface by 1.9 Å, 0.05 eV above the given state.", "H*, with the layer, moves an atom of the slab by about 1.3 Å, so it doesn't simply lie on the face as that was cut.", "The top, with the layer, moves an atom of the slab by about 1.43 Å, so it doesn't simply lie on the face as that was cut."]}, "run_times": ["a search for a fragment's layers with the learned potential PET-MAD (167 atoms): 6,184 s on 16 vCPUs (AMD EPYC).", "anneals by molecular dynamics, and relaxations with a learned potential, and not DFT (135 atoms): 141 s on one shared H100.", "relaxations with a learned potential, and not DFT (135 atoms): 2 s on one shared H100.", "rev-vdW-DF2 relaxation of a slab in our DFT code, 5 runs (135 atoms): 178 to 499 s each on 16 vCPUs (AMD EPYC, Intel Xeon).", "rev-vdW-DF2 single point on a slab in our DFT code, with a search for lower electronic states, 3 runs (135 to 143 atoms): 43 to 480 s each on 16 vCPUs (AMD EPYC).", "a search for a fragment's poses with the learned potential PET-MAD (95 atoms): 370 s on 16 vCPUs (AMD EPYC).", "a search for a step's saddles with the learned potential PET-MAD, 2 runs (95 to 143 atoms): 787 to 2,268 s each on 16 vCPUs (Intel Xeon).", "a search for a fragment's poses among spectators with the learned potential PET-MAD (143 atoms): 2,199 s on 16 vCPUs (AMD EPYC).", "rev-vdW-DF2 search for a saddle and its ends in our DFT code, with the learned potential PET-MAD choosing the steps (143 atoms): 2,492 s on 16 vCPUs (AMD EPYC).", "r²SCAN+rVV10 single point on a slab in our DFT code, with a search for lower electronic states, 2 runs (135 to 143 atoms): 243 to 309 s each on 16 vCPUs (AMD EPYC).", "optB88-vdW single point on a slab in our DFT code, with a search for lower electronic states, 2 runs (135 to 143 atoms): 101 to 128 s each on 16 vCPUs (AMD EPYC).", "RPBE single point on a slab in our DFT code, with a search for lower electronic states, 2 runs (135 to 143 atoms): 96 to 123 s each on 16 vCPUs (AMD EPYC, Intel Xeon).", "rev-vdW-DF2 force constants of an adsorbate by finite differences in our DFT code, 2 runs (143 atoms): 481 to 607 s each on 16 vCPUs (AMD EPYC)."]}